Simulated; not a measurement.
{"formula": "Cu2Co(AsO4)2", "space_group": "P-1", "property": "relaxed structure and formation energy", "method": {"name": "r²SCAN+U (U = 2.3 eV on Co)", "program": "dft", "known_error": "On oxides and halides with a U in our tests, it missed measured formation enthalpies by 0.03 eV per atom and volumes by 1% on average. Its competing phases and elements may have used one too. Put on one zero, their energies agreed within 0.13 meV per atom in nine of ten, but about one magnetic run in fifty ended in another state."}, "notes": ["The hull is built from a list of measured and predicted phases of these elements, in the same method. Most of those were relaxed by a learned potential and then loosely by DFT, which in a few left the potential's cell as it was.", "The energies of the metals with a U, and of O₂, F₂ and Cl₂, each have a shift that is fitted to measured formation enthalpies.", "A label such as O1 counts that element's sites, in the structure's order.", "The formation energy is relative to fcc Cu, Co's fitted energy, black As (not its usual form) and O₂'s fitted energy.", "Our list of phases has no other structure of this formula, so none was compared.", "r²SCAN binds monovalent Cu in oxides too weakly against divalent Cu and the metal, by about 0.1 eV for each Cu atom in our test against measurement. So it makes Cu₂O unstable against CuO and Cu, though the real one is stable.", "Its gap is called direct or indirect in the zone of the magnetic cell, which is twice as large as the crystal's primitive cell and folds its bands.", "r²SCAN+U can choose the wrong magnetic order, or give one to a crystal that really has none."], "caution": "Some of these results are doubtful; see the notes after them.", "values": {"formation_energy_eV_per_atom": -1.226, "energy_above_hull_meV_per_atom": 32, "band_gap_eV": 1.31, "gap_is_direct": false, "least_direct_gap_eV": 1.38, "density_g_per_cm3": 4.98, "volume_Å3_per_atom": 11.9, "magnetic_order": "antiferromagnetic", "kind_of_order_is_decided_in_this_method": true, "net_moment_μB_per_formula_unit": 0.0, "dimensions_of_bonding": 3, "is_polar": false, "nearest_neighbours_Å": {"As–O": 1.66, "Cu–O": 1.93, "Co–O": 1.97}, "neighbours": {"Cu": "5 O (4 at 1.93 to 2.01 and 1 at 2.40 Å)", "Co": "4 O (2 at 1.97 and 2 at 2.04 Å) [CoO₄ square]", "As": "4 O at 1.66 to 1.73 Å [AsO₄ tetrahedron, angles 100 to 114°]", "O1": "1 As at 1.66 Å and 1 Cu at 1.94 Å (As–O–Cu 122°)", "O2": "1 As at 1.72 Å, 1 Cu at 1.93 Å and 1 Co at 1.97 Å", "O3": "1 As at 1.68 Å, 1 Co at 2.04 Å (As–O–Co 121°) and 1 Cu at 2.40 Å", "O4": "1 As at 1.73 Å and 2 Cu at 1.95 and 2.01 Å"}, "shortest_distances_of_other_pairs_Å": {"Cu–Cu": 2.99, "Cu–Co": 3.25}, "lowest_mixture_of_other_formulas": [{"formula": "Cu3(AsO4)2", "space_group": "P2_1/c", "share_of_atoms": 0.667, "formation_energy_eV_per_atom": -1.168, "structure_is_from": "the Materials Project"}, {"formula": "Co3(AsO4)2", "space_group": "P2_1/c", "share_of_atoms": 0.333, "formation_energy_eV_per_atom": -1.437, "structure_is_from": "the Materials Project"}], "energy_above_that_mixture_meV_per_atom": 32}, "structure": {"cell": {"a": 5.092, "b": 5.475, "c": 6.331, "alpha": 71.43, "beta": 85.58, "gamma": 67.75}, "sites": [["Cu", "2i", 0.2697, 0.2049, 0.3281], ["Co", "1a", 0, 0, 0], ["As", "2i", 0.3589, 0.3554, 0.7798], ["O", "2i", 0.1377, 0.6747, 0.6427], ["O", "2i", 0.2232, 0.2166, 0.0252], ["O", "2i", 0.3194, 0.6452, 0.1757], ["O", "2i", 0.3681, 0.1272, 0.64]], "relaxed_in": "r²SCAN+U (U = 2.3 eV on Co)", "before_relaxation": {"source": "a calculated one from the Open Quantum Materials Database", "space_group": "P-1", "cell": {"a": 5.055, "b": 5.411, "c": 6.324, "alpha": 69.83, "beta": 84.29, "gamma": 67.95}, "sites": [["Cu", "2i", 0.2697, 0.2081, 0.3314], ["Co", "1a", 0, 0, 0], ["As", "2i", 0.3615, 0.362, 0.7775], ["O", "2i", 0.1413, 0.6922, 0.6308], ["O", "2i", 0.2194, 0.2159, 0.0312], ["O", "2i", 0.3119, 0.6352, 0.176], ["O", "2i", 0.3641, 0.1255, 0.6444]]}}, "notes_on_the_results": {"notes": ["DFT reaches this structure both by itself and after a learned potential has taken the relaxation's first steps. No distortion of lower symmetry was looked for, except any that an order of spins or orbitals brings, so the crystal may be unstable against one.", "Through its 5 O, Cu shares an edge with 1 Cu, and corners with 2 Co and 5 As. Through its 4 O, Co shares corners with 4 Cu and 4 As. Through its 4 O, As shares corners with 5 Cu and 2 Co.", "The relaxed crystal is itself among the listed phases, one from OQMD.", "Occupations of the d shells' natural orbitals, out of 1 for each spin, with U = 2.3 eV on Co: Co, majority 1.00 × 3, 0.99, 0.98 and minority 1.00, 0.99, 0.17, 0.05, 0.03.", "The electrons with a U may settle in several states, and this is the lowest that a search found in this cell.", "The crystal has moments on Cu, which has no U, and in our tests on such compounds the gap in r²SCAN+U was typically a third of HSE06's."]}, "run_times": {"relaxation_and_ground_state": ["The learned potential PET-OMat, first guess at the structure, which DFT may not use (13 atoms): 11 s on 4 vCPUs (AMD EPYC).", "r²SCAN+U single point, 6 runs (13 atoms): from 22 s (120 k-points, light settings) to 44 s (75 k-points, spin-polarised) on 4 vCPUs, summing to 3.4 min.", "r²SCAN+U single point, 26 runs (spin-polarised): from 10 s (13 atoms, 144 k-points, light settings) to 46 s (26 atoms, 160 k-points) on 16 vCPUs, summing to 9.1 min.", "r²SCAN+U search for the lowest filling of the orbitals, 4 runs (spin-polarised, light settings): from 61 s to 5.3 min (both of those: 13 atoms, 18 k-points) on 4 vCPUs (AMD EPYC), summing to 8.6 min.", "r²SCAN+U relaxation, 4 runs (spin-polarised): from 22 s (13 atoms, 75 k-points, 7 steps) to 39 s (13 atoms, 120 k-points, 8 steps) on 16 vCPUs (AMD EPYC), summing to 2.0 min.", "r²SCAN+U single point with band energies, 3 runs (26 atoms, 160 k-points, spin-polarised): from 43 s (bands at 15 k-points) to 62 s (bands at 133 k-points) on 16 vCPUs (AMD EPYC), summing to 2.6 min.", "Together these used 4.5 vCPU-hours."]}}